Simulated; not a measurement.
{"formula": "Ca3Ni2Zn2P4", "space_group": "P-3m1", "property": "orbital make-up of the electronic states", "method": {"name": "r²SCAN, with Löwdin's projections of the states", "program": "our DFT code", "known_error": "In our tests on 61 crystals, our DFT code and VASP agreed within 0.05 eV on a centre and 1 point on a share nine times in ten, but another choice of orbitals often changes a share by 10 to 60% of itself, and typically moves a centre by 0.1 eV, or by 0.3 for an early metal's d and 0.7 for a metal's p."}, "notes": ["Our DFT code projects the states on free atoms' orbitals, made orthogonal by Löwdin's method, and our own script averages over energy, so counts and shares are approximate.", "A shell's centre is the mean energy of the middle 80% of its filled states, over all its element's atoms, and its marks are the means around their 10% and 90% points. Its count includes its share of the bonds, so a formally empty shell has one too.", "In our tests against measurement (in arXiv:1505.05245 and arXiv:2007.11150), r²SCAN put the d states of Zn and Cd 1.6 to 3.2 eV too high.", "Energies are from the Fermi level, and states are counted down to −12 eV, or −17 for Zn 3d and P 3p. A shell may have gaps between its marks, so its centre is a mean and needn't be a level. Weight in a distant band can pull a mark far out, and the centre too.", "Densities of states are of both spins, and are converged to about 5%, except beside narrow peaks and in dips. Those at the Fermi level are averaged over about 0.1 eV, so beside a steep edge they take in its tail.", "The rest of the states lies in shells that aren't named, such as most elements' outer s, or in no orbital, as between the atoms. Most metals' empty p shells aren't projected on, so their neighbours' counts and shares take in part of that weight.", "The empty d shell of Ca is projected on for the shares, and not for the counts.", "The d shell of Ca is wide enough to take in part of the neighbours' states, so its weight at the Fermi level can be too high."], "caution": "The crystal's structure or ground state is in some doubt; see the notes after the results.", "structure": {"cell": {"a": 3.902, "c": 15.189}, "sites": [["Ca", "1a", 0, 0, 0], ["Ca", "2c", 0, 0, 0.272], ["Ni", "2d", "1/3", "2/3", 0.1362], ["Zn", "2d", "1/3", "2/3", 0.5592], ["P", "2d", "1/3", "2/3", 0.3924], ["P", "2d", "1/3", "2/3", 0.8633]], "relaxed_in": "r²SCAN", "starting_structure": "a calculated one, made by putting other elements into a structure from the Materials Project or the Crystallography Open Database and relaxing it with the learned potential PET-OMat"}, "values": {"filled_shells": {"Ni 3d": {"electrons_per_atom": 9.0, "centre_eV": -1.58, "lower_mark_eV": -3.4, "upper_mark_eV": -0.5}, "Zn 3d": {"electrons_per_atom": 10.0, "centre_eV": -7.33, "lower_mark_eV": -7.6, "upper_mark_eV": -6.8}, "P 3p": {"electrons_per_atom": 4.6, "centre_eV": -3.01, "lower_mark_eV": -5.3, "upper_mark_eV": -0.7}}, "states_at_the_fermi_level_per_eV_per_atom": 0.35, "mean_states_per_eV_per_atom_in_ranges_from_the_fermi_level": {"−1.5 to 0 eV": 0.93, "−0.3 to 0 eV": 0.55, "0 to 0.3 eV": 0.25, "0 to 1.5 eV": 0.16}, "shares_at_the_fermi_level_percent": {"Ni 3d": 53, "P 3p": 29, "Ca 3d": 11, "the rest": 7}, "states_at_the_fermi_level_per_eV_per_atom_of_its_element": {"Ca 3d": 0.14, "Ni 3d": 1.02, "Zn 3d": 0.002, "P 3p": 0.27}}, "ground_state": {"method": "r²SCAN", "program": "our DFT code", "energy_above_hull_meV_per_atom": 38, "magnetic_order": "ferromagnetic", "kind_of_order_is_decided_in_this_method": false}, "notes_on_the_results": {"notes": ["Within 1.5 eV of the Fermi level the density of states, per eV and atom and averaged over about 0.1 eV, is highest (1.88) at −1.35 eV. It stays above half of that from −1.93 to −1.02 eV, which reaches beyond those 1.5 eV. Within 1.5 eV of the Fermi level it is lowest (0.086) at +0.90 eV.", "The remaining notes are on the crystal's structure and ground state.", "The magnetic order is undecided, since the lowest states are too close to rank with confidence. DFT often gives a metal weak moments that the real one lacks, so this one's may not be real."]}, "run_times": {"this_property": ["Our DFT code, r²SCAN single point with density of states, 6 runs (11 atoms, 1,805-point k-mesh for the density of states, spin-polarised): from 73 s (363 k-points) to 1.8 min (1,024 k-points) on 16 vCPUs, summing to 8.6 min.", "Of these, the runs added for the analysis of the shells (methods run: r²SCAN) used 69 vCPU-minutes.", "Of these, the runs added for the analysis of the Fermi level (methods run: r²SCAN) used 68 vCPU-minutes.", "A calculation may also rest on runs that weren't added for it."]}}